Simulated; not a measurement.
{"conductor": "ScAl (CsCl type)", "space_group": "Pm-3m (221)", "shape": "a free-standing (100) film with both faces ending in Al", "atoms_in_the_bare_cut's_repeat": "Al3Sc2", "nominal_thickness_nm_at_r²SCAN's_lattice": 0.84, "series": ["The (100) films of ScAl (CsCl type) with both faces ending in Al"], "about": "The ballistic conductance counts the channels that are open along the current, with the atoms at rest. It's the most that this perfect periodic structure could pass, with ideal contacts, and isn't a resistivity: a real line conducts far less once it's longer than a mean free path, and roughness can scatter its surface's states most.", "method": "Plane-wave PAW DFT in VASP, in r²SCAN, PBEsol and RPBE, at 450 eV, with the datasets Al and Sc_sv, about 15 Å of vacuum and no dipole correction. The structure is r²SCAN's, and in PBEsol and RPBE it's scaled evenly to that method's own bulk volume, without being relaxed again. The self-consistent run, which gives the work function, has a Gaussian smearing of 0.06 eV, and k-points that span 60 Å or more. In its fixed potential we took the bands and their slopes at 276 k-points in r²SCAN, on a mesh that is 2 times as fine near the Fermi level. Our own script then continued each level linearly across its cell of that mesh, found the chemical potential at 300 K, and averaged the number of open channels over the electrons' energies. The bulk's values are calculated likewise, along the same direction. The nominal thickness is that of a layer that holds the conductor's atoms at the bulk's mean volume for an atom. The excess energy is at 0 K, over as much of the bulk crystal as its atoms make, with the rest as Al metal. That is a lower bound, as the conductor may form a richer compound before it can stand beside that element. 1 fΩ m² is 10⁻¹⁵ Ω m², and one quantum is 77.5 µS.", "structure_found_by": "It's a flat cut through the crystal. It keeps r²SCAN's bulk lattice along its plane, in the shortest repeat. PBEsol relaxed all its atoms, both as cut and from a shaken start with no symmetry. The shaken one ended no lower, to within 4 meV, so r²SCAN then relaxed the other. Longer repeats and other packings weren't searched, so it needn't be the lowest form, and a real film might reconstruct or break up. r²SCAN's relaxation has 0.1 eV of smearing, and k-points that span 40 Å or more. With those it also tried a start with parallel moments and one with mixed signs. No moment of 0.1 μB stayed that lowers the cell by 3 meV, so the final runs start with no spin.", "tests": "Our sums gave free electrons' exact conductance within 1% in one, two and three dimensions, but they can miscount at a node or a small gap, usually upwards, unless the mesh there is very fine. Several metals' bulk conductances are within about 1% of those that a second code, our DFT code, gave by another method, and CoSi's and CuAl2's within 3%. A finer mesh moved most tested bulks' by at most about 1%. In seven films, of Cu, Ru, Mo, NiAl, MoP, CoSi and NbAs, a cutoff of 600 eV, 5 Å more vacuum, denser k-points or a finer mesh for the bands moved r²SCAN's conductance by at most 1.1%, its excess energy by 0.4% and its work function by 0.03 eV (0.7%). ", "lab_check": "The conductance hasn't been checked against measurements. The work functions missed our check, on 24 clean faces of ten elements, in films of 1.5 nm or more, against Derry, Kern and Worth's recommended values (as arXiv:1902.07811 quotes them). On average r²SCAN's were 0.28 eV (5.9%) off, PBEsol's 0.20 eV (4.2%) and RPBE's 0.41 eV (8.7%), mostly too low, where our mark was 5%. Their changes between faces were 38 to 43% off, against a mark of 35%, though about 89% had the right sign.", "results": {"r²SCAN": {"ballistic_conductance_along": {"[010]": {"in_quanta_of_2e2_over_h_per_nm_of_width": 4.74, "per_area_of_the_cross_section_per_fOhm_m2": 0.435, "the_bulk's_per_fOhm_m2": 0.379, "over_the_bulk's": 1.15, "quanta_with_the_chemical_potential_shifted_by_eV": {"-0.2": 5.26, "-0.1": 5.11, "+0.1": 4.26, "+0.2": 3.65}, "conductivity_over_the_bulk's_if_all_states_had_one_lifetime": 1.28}, "[011]": {"in_quanta_of_2e2_over_h_per_nm_of_width": 5.46, "per_area_of_the_cross_section_per_fOhm_m2": 0.501, "the_bulk's_per_fOhm_m2": 0.387, "over_the_bulk's": 1.3, "quanta_with_the_chemical_potential_shifted_by_eV": {"-0.2": 6.02, "-0.1": 5.9, "+0.1": 4.85, "+0.2": 4.06}, "conductivity_over_the_bulk's_if_all_states_had_one_lifetime": 1.28}}, "density_of_states_at_the_chemical_potential_per_eV_and_atom_of_the_conductor": 0.419, "the_bulk's_density_of_states": 0.358, "work_function_eV": 3.87, "excess_energy_eV_per_atom": 0.348, "excess_energy_per_nominal_surface_J_m2": 1.23}, "PBEsol": {"lengths_scaled_by": 0.992, "ballistic_conductance_along": {"[010]": {"in_quanta_of_2e2_over_h_per_nm_of_width": 4.86, "per_area_of_the_cross_section_per_fOhm_m2": 0.45, "the_bulk's_per_fOhm_m2": 0.372, "over_the_bulk's": 1.21, "quanta_with_the_chemical_potential_shifted_by_eV": {"-0.2": 5.23, "-0.1": 5.32, "+0.1": 4.2, "+0.2": 3.6}, "conductivity_over_the_bulk's_if_all_states_had_one_lifetime": 1.29}, "[011]": {"in_quanta_of_2e2_over_h_per_nm_of_width": 5.57, "per_area_of_the_cross_section_per_fOhm_m2": 0.516, "the_bulk's_per_fOhm_m2": 0.381, "over_the_bulk's": 1.35, "quanta_with_the_chemical_potential_shifted_by_eV": {"-0.2": 5.91, "-0.1": 6.1, "+0.1": 4.75, "+0.2": 3.99}, "conductivity_over_the_bulk's_if_all_states_had_one_lifetime": 1.29}}, "density_of_states_at_the_chemical_potential_per_eV_and_atom_of_the_conductor": 0.495, "the_bulk's_density_of_states": 0.38, "work_function_eV": 3.87, "excess_energy_eV_per_atom": 0.354, "excess_energy_per_nominal_surface_J_m2": 1.27}, "RPBE": {"lengths_scaled_by": 1.011, "ballistic_conductance_along": {"[010]": {"in_quanta_of_2e2_over_h_per_nm_of_width": 4.91, "per_area_of_the_cross_section_per_fOhm_m2": 0.446, "the_bulk's_per_fOhm_m2": 0.379, "over_the_bulk's": 1.18, "quanta_with_the_chemical_potential_shifted_by_eV": {"-0.2": 5.32, "-0.1": 5.34, "+0.1": 4.39, "+0.2": 3.75}, "conductivity_over_the_bulk's_if_all_states_had_one_lifetime": 1.34}, "[011]": {"in_quanta_of_2e2_over_h_per_nm_of_width": 5.65, "per_area_of_the_cross_section_per_fOhm_m2": 0.513, "the_bulk's_per_fOhm_m2": 0.388, "over_the_bulk's": 1.32, "quanta_with_the_chemical_potential_shifted_by_eV": {"-0.2": 5.98, "-0.1": 6.15, "+0.1": 4.99, "+0.2": 4.15}, "conductivity_over_the_bulk's_if_all_states_had_one_lifetime": 1.34}}, "density_of_states_at_the_chemical_potential_per_eV_and_atom_of_the_conductor": 0.472, "the_bulk's_density_of_states": 0.407, "work_function_eV": 3.76, "excess_energy_eV_per_atom": 0.302, "excess_energy_per_nominal_surface_J_m2": 1.04}}, "agreement_on_the_conductance_per_area": {"[010]": {"range_across_methods_as_percent_of_their_mean": 3, "it_is": "above the bulk's in every method"}, "[011]": {"range_across_methods_as_percent_of_their_mean": 3, "it_is": "above the bulk's in every method"}}, "inside_the_film": {"about": "In r²SCAN. The shares of the conductance along [010] weigh each state by its projections on the atoms' spheres, which favour d orbitals.", "layers": 5, "spacings_of_the_top_layers_in_the_bulk_and_here_A": [[1.687, 1.534], [1.687, 1.724], [1.687, 1.724]], "percent_of_the_conductance_by_layer_from_the_top": [["Al", 7.3], ["Sc", 40.1], ["Al", 5.2], ["Sc", 40.1], ["Al", 7.3]]}, "structure_in_r²SCAN": {"repeat_A": [[3.3735, 0.0, 0.0], [0.0, 3.3735, 0.0]], "currents'_directions": {"[010]": [1.0, 0.0, 0.0], "[011]": [0.707, 0.707, 0.0]}, "atoms_A": [["Al", 0.0, 0.0, 7.592], ["Sc", 1.687, 1.687, 9.126], ["Al", 0.0, 0.0, 10.85], ["Sc", 1.687, 1.687, 12.574], ["Al", 0.0, 0.0, 14.108]]}, "run_times": ["r²SCAN relaxation of a bulk crystal, in VASP, 4 runs (1 to 2 atoms): 12 to 28 s each on 16 vCPUs (AMD EPYC, Intel Xeon).", "r²SCAN bands of a bulk crystal, in VASP (2 atoms): 175 s on 16 vCPUs (Intel Xeon).", "PBEsol relaxation of a bulk crystal, in VASP, 4 runs (1 to 2 atoms): 6 to 12 s each on 16 vCPUs (AMD EPYC, Intel Xeon).", "PBEsol bands of a bulk crystal, in VASP (2 atoms): 83 s on 16 vCPUs (AMD EPYC).", "RPBE relaxation of a bulk crystal, in VASP, 4 runs (1 to 2 atoms): 6 to 14 s each on 16 vCPUs (AMD EPYC, Intel Xeon).", "RPBE bands of a bulk crystal, in VASP (2 atoms): 83 s on 16 vCPUs (Intel Xeon).", "PBEsol relaxation of a film, in VASP, 2 runs (5 atoms): 33 to 109 s each on 16 vCPUs (AMD EPYC, Intel Xeon).", "r²SCAN relaxation of a film, in VASP (5 atoms): 126 s on 16 vCPUs (AMD EPYC).", "r²SCAN single point of a film, in VASP, 2 runs (5 atoms): 112 to 138 s each on 16 vCPUs (AMD EPYC).", "r²SCAN bands of a film, in VASP (5 atoms): 449 s on 16 vCPUs (AMD EPYC).", "r²SCAN single point of a bulk crystal, in VASP, 2 runs (1 to 2 atoms): 20 to 39 s each on 16 vCPUs (AMD EPYC).", "PBEsol bands of a film, in VASP (5 atoms): 198 s on 16 vCPUs (AMD EPYC).", "PBEsol single point of a bulk crystal, in VASP, 2 runs (1 to 2 atoms): 5 to 17 s each on 16 vCPUs (AMD EPYC, Intel Xeon).", "RPBE bands of a film, in VASP (5 atoms): 165 s on 16 vCPUs (AMD EPYC).", "RPBE single point of a bulk crystal, in VASP, 2 runs (1 to 2 atoms): 16 to 37 s each on 16 vCPUs (AMD EPYC)."]}